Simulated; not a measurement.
{"formula": "K3NaTe2", "space_group": "Ibam", "property": "Bader charges", "method": {"name": "r²SCAN+rVV10, with Bader's analysis of the density", "program": "our DFT code", "known_error": "In our tests on over 100 crystals, our DFT code's and VASP's mean charges of an element differed by 0.01 e in the median, and by about 0.3 e at most, in perchlorates, where our DFT code's match a calculation with all the electrons."}, "notes": ["Sites are numbered by element in the order of the structure's list, and are given only where an element's atoms differ by 0.05 e or more.", "A Bader charge is not an oxidation state: in a salt it's usually smaller, and in an alloy it also counts how the atoms share the space.", "Our own script averages the atoms' charges, and gives any maximum of the density on a bond between two like atoms of a non-metal or metalloid to those atoms.", "The values leave out spin–orbit coupling.", "The remaining notes are on the crystal's structure and ground state.", "The gap in r²SCAN+rVV10 is typically 20 to 30% too narrow, by our tests.", "With spin–orbit coupling a gap in r²SCAN+rVV10 is usually too narrow, so it needn't be nearer the real one than the gap without."], "values": {"mean_charges_e": {"K": 0.77, "Na": 0.81, "Te": -1.56}, "charges_of_unlike_sites_e": {"K1": 0.73, "K2": 0.79}, "mean_basin_volumes_Å3": {"K": 25.2, "Na": 11.2, "Te": 69.5}}, "structure": {"cell": {"a": 7.412, "b": 17.098, "c": 7.157}, "sites": [["K", "4a", 0, 0, 0.25], ["K", "8j", 0.2374, 0.3203, 0], ["Na", "4b", 0.5, 0, 0.25], ["Te", "8j", 0.2259, 0.6182, 0]], "relaxed_in": "r²SCAN+rVV10", "starting_structure": "a calculated one from the Alexandria database"}, "ground_state": {"method": "r²SCAN+rVV10", "program": "our DFT code", "energy_above_hull_meV_per_atom": 38, "magnetic_order": "none"}, "run_times": {"this_property": ["Our DFT code, r²SCAN+rVV10 single point with Bader charges (12 atoms, 96 k-points): 54 s on 4 vCPUs (Intel Xeon)."]}}